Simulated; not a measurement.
{"formula": "PdAuF6", "space_group": "P2_1/c", "property": "band gap", "method": {"name": "HSE06, without phonons or spin–orbit coupling", "program": "dft", "known_error": "We have no test on such magnets, and in our tests on 44 magnetic insulators of 3d metals HSE06 missed the measured gap by 0.7 eV on average."}, "notes": ["Spin–orbit coupling, which is left out, may change this gap.", "Coordinates of k are in the reciprocal axes of the conventional cell.", "The remaining notes are on the crystal's structure and ground state.", "r²SCAN can choose the wrong magnetic order, or give one to a crystal that really has none."], "structure": {"cell": {"a": 5.004, "b": 5.405, "c": 10.248, "beta": 125.36}, "sites": [["Pd", "2a", 0, 0, 0], ["Au", "2d", 0.5, 0, 0.5], ["F", "4e", 0.0678, 0.0529, 0.2017], ["F", "4e", 0.2451, 0.692, 0.0773], ["F", "4e", 0.4054, 0.176, 0.078]], "relaxed_in": "r²SCAN", "starting_structure": "a calculated one from the Alexandria database"}, "values": {"band_gap_eV": 1.72, "gap_type": "indirect", "valence_top_at": "zone-boundary point k = (0.5, 0, −1)", "conduction_bottom_at": "Γ", "least_direct_gap_eV": 2.11, "least_direct_gap_at": "zone-boundary point k = (0, 0, 0.5)", "band_gap_with_spin_orbit_eV": null, "sizes_of_the_largest_moments_within_atomic_spheres_μB": {"Au": 0.59}}, "ground_state": {"method": "r²SCAN", "program": "dft", "energy_above_hull_meV_per_atom": 60, "band_gap_eV": 0.55, "band_gap_with_spin_orbit_eV": 0.42, "magnetic_order": "antiferromagnetic"}, "notes_on_the_results": {"notes": ["HSE06 with spin–orbit coupling isn't set up here for magnets. The change that the coupling makes in r²SCAN would leave a gap of 1.58 eV, but what it does to this partly filled shell there needn't hold in HSE06.", "The remaining notes are on the crystal's structure and ground state.", "Another structure of this formula, one built by analogy with a form of AgPdF₆, in space group P-1, lies 6 meV per atom below the crystal."]}, "run_times": {"this_property": ["HSE06 single point with band energies (16 atoms, 36 k-points, bands at 8 k-points, spin-polarised): 50 s on 16 vCPUs (AMD EPYC)."]}}